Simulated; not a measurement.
{"formula": "RbHgI3·H2O", "space_group": "Cc", "property": "relaxed structure and formation energy", "method": {"name": "r²SCAN+rVV10", "program": "dft"}, "notes": ["The values with spin–orbit coupling rest on a further run, with no atom moved. All the others leave it out.", "The hull is built from a list of measured and predicted phases of these elements, in the same method. Most of those were relaxed by a learned potential and then loosely by DFT, which in a few left the potential's cell as it was.", "The formation energy leaves out zero-point energy, which matters with so much hydrogen.", "A label such as H1 counts that element's sites, in the structure's order.", "Our list of phases has no other structure of this formula, so none was compared.", "The gap in r²SCAN+rVV10 is typically 20 to 30% too narrow, by our tests.", "With spin–orbit coupling a gap in r²SCAN+rVV10 is usually too narrow, so it needn't be nearer the real one than the gap without."], "values": {"formation_energy_eV_per_atom": -0.964, "energy_above_hull_meV_per_atom": 0, "cohesive_energy_eV_per_atom": 2.65, "band_gap_eV": 2.0, "gap_is_direct": true, "least_direct_gap_eV": 2.0, "density_g_per_cm3": 4.87, "volume_Å3_per_atom": 29.2, "magnetic_order": "none", "formation_energy_with_spin_orbit_eV_per_atom": -0.961, "band_gap_with_spin_orbit_eV": 1.73, "least_direct_gap_with_spin_orbit_eV": 1.73, "dimensions_of_bonding": 3, "is_polar": true, "nearest_neighbours_Å": {"O–H": 0.97, "Hg–I": 2.76, "Rb–O": 2.87}, "neighbours": {"Rb": "2 O at 2.87 and 2.91 Å (128° apart) and 7 I at 3.76 to 4.03 Å", "Hg": "4 I (2 at 2.76, 1 at 2.86 and 1 at 2.92 Å) [HgI₄ tetrahedron, angles 99 to 121°]", "O": "2 H at 0.97 Å (104° apart) and 2 Rb at 2.87 and 2.91 Å (Rb–O–Rb 116°)", "H1": "1 O at 0.97 Å, facing 1 I at 3.01 Å (O–H···I 135°)", "H2": "1 O at 0.97 Å, facing 1 I at 2.99 Å (O–H···I 126°)", "I1 and I2": "1 Hg at 2.76 Å and 3 Rb at 3.80 to 4.03 Å", "I3": "2 Hg at 2.86 and 2.92 Å (101° apart) and 1 Rb at 3.76 Å"}, "lowest_mixture_of_other_formulas": [{"formula": "RbHgI3", "space_group": "P2_1/c", "share_of_atoms": 0.625, "formation_energy_eV_per_atom": -0.901, "structure_is_from": "Alexandria"}, {"formula": "H2O", "space_group": "R-3", "share_of_atoms": 0.375, "formation_energy_eV_per_atom": -1.067, "structure_is_from": "the Materials Project"}], "energy_above_that_mixture_meV_per_atom": -1}, "structure": {"cell": {"a": 10.991, "b": 9.649, "c": 8.811, "beta": 89.38}, "sites": [["Rb", "4a", 0, 0.1126, 0], ["Hg", "4a", 0.1262, 0.4656, 0.3196], ["O", "4a", 0.5045, 0.3573, 0.1764], ["H", "4a", 0.0771, 0.1875, 0.6371], ["H", "4a", 0.4393, 0.297, 0.144], ["I", "4a", 0.205, 0.1944, 0.3338], ["I", "4a", 0.2893, 0.3178, 0.8366], ["I", "4a", 0.459, 0.0061, 0.5756]], "relaxed_in": "r²SCAN+rVV10", "before_relaxation": {"source": "a calculated one from the Open Quantum Materials Database", "space_group": "Cc", "cell": {"a": 11.099, "b": 10.102, "c": 8.844, "beta": 90.35}, "sites": [["Rb", "4a", 0, 0.1343, 0], ["Hg", "4a", 0.1102, 0.4646, 0.3262], ["O", "4a", 0.4982, 0.3816, 0.1724], ["H", "4a", 0.0555, 0.1784, 0.6235], ["H", "4a", 0.4202, 0.3565, 0.129], ["I", "4a", 0.1914, 0.2044, 0.3426], ["I", "4a", 0.2808, 0.3326, 0.8434], ["I", "4a", 0.4423, 0.0021, 0.5786]]}}, "notes_on_the_results": {"notes": ["DFT reaches this structure both by itself and after a learned potential has taken the relaxation's first steps. No distortion of lower symmetry was looked for, except any that an order of spins or orbitals brings, so the crystal may be unstable against one.", "Through its 4 I, Hg shares corners with 2 Hg (Hg–I–Hg 101°). That count leaves out Rb and O.", "The formation energy is relative to bcc Rb, solid Hg, O₂ molecules, H₂ molecules and solid I₂.", "No moments survive from a start with parallel spins.", "The band gap is direct, at Γ."], "on_the_method": {"known_error": "On compounds with a large volume per atom in our tests, it missed measured formation enthalpies by 0.06 eV per atom and volumes by 1.7% on average. Its competing phases and elements may have used any of our builds. Put on one zero, their energies agreed within 0.13 meV per atom in nine of ten, but about one magnetic run in fifty ended in another state."}}, "run_times": {"relaxation_and_ground_state": ["The learned potential PET-MAD, first guess at the structure, which DFT may not use (16 atoms): 22 s on 4 vCPUs (AMD EPYC).", "r²SCAN+rVV10 single point, 3 runs (16 atoms): from 18 s to 21 s (both of those: 24 k-points, spin-polarised) on 16 vCPUs (Intel Xeon), summing to 59 s.", "r²SCAN+rVV10 single point (16 atoms, 18 k-points): 33 s on 4 vCPUs (Intel Xeon).", "r²SCAN+rVV10 relaxation, 2 runs (16 atoms): 20 s (18 k-points, 8 steps) and 21 s (24 k-points, 7 steps) on 16 vCPUs (Intel Xeon).", "r²SCAN+rVV10 single point with band energies (16 atoms, 24 k-points, bands at 42 k-points): 13 s on 16 vCPUs (Intel Xeon).", "r²SCAN+rVV10 single point with band energies (16 atoms, 24 k-points, bands at 5 k-points): 28 s on 4 vCPUs (Intel Xeon).", "r²SCAN+rVV10+SOC single point with band energies, 2 runs (16 atoms, 18 k-points): 32 s (bands at 9 k-points) and 60 s (with a search for the band edges over many further k-points) on 16 vCPUs (Intel Xeon).", "Together these used 60 vCPU-minutes."]}}